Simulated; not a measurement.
{"material": "amorphous Si₃N₄", "defect": "Se in place of Si", "method": "These results are calculated by density functional theory, in the hybrid HSE06 unless a key names another functional. The film is modelled by 6 periodic cells, with no surface, which were chosen from 32 for a low energy, a wide gap and few dangling bonds. First learned NEP potentials quenched them from the melt at about 20 K/ps and a chosen density, with springs against gas molecules, and the learned PET-MAD-S 1.6 annealed those. r²SCAN then aged each by keeping whichever of over 100 local disturbances lowered it, and r²SCAN+rVV10 relaxed it to zero stress. Plain r²SCAN then relaxed its atoms once more. Each site is a random Si atom of a cell. The film only relaxes about the defect, and isn't melted or annealed with it, so an impurity that was there during growth may be bonded otherwise. Our plane-wave PAW DFT code relaxed each charge at fixed volume and spin, first in r²SCAN (500 eV) from distorted starts and from the neighbouring charges' structures, and then in HSE06 (450 eV) from the best of those, at Γ. Spin–orbit coupling and zero-point motion are left out. Charged cells have Kumagai and Oba's correction, and vertical levels that of Gake et al., both in our own code, with the film's dielectric constants from perturbation theory in r²SCAN, at Γ in one to three of its cells.", "known_error": "In our tests, mostly on vacancies, H and main-group guests in oxides and nitrides, a site's thermodynamic level in HSE06 moved by 0.05 eV in VASP at the same structures (root mean square), by 0.2 in a cell four times as large, and by 0.2 with 60% more starts, which moved a mean of six sites by 0.1. Most hardly moved, and a few by 1 eV or more. Those starts moved HSE06's vertical levels by 0.4 eV, and formation energies in both HSE06 and r²SCAN by 0.2, apart from two sites in Si₃N₄. Where we compared them, HSE06's gaps of such cells lay from about 1.5 eV under measured ones (SiO₂ and AlN) to about 1 over (Nb₂O₅), so whether a level near an edge is in a real film's gap isn't settled.", "check_against_measurements": "We found no measured level of an identified defect in an amorphous nitride. In HSE06, eleven vertical levels in amorphous oxides were 0.9 eV from measured absorption, photoemission and detrapping energies (root mean square), which misses our bar of 0.6, though an absorption also has the attraction that these leave out. The error in a change was 1.2 eV, against 2.1 for predicting none. HSE06's thermodynamic levels in two silicate glasses failed against redox potentials in melts: under 80% of pairs were in order, and changes were worse than predicting none. A melt compensates each charge and these cells don't, and the errors follow the defect's charge, by about 1 eV for each unit.", "definitions": "A level is the Fermi level at which two relaxed charges are equal in energy, whatever barrier lies between them. A vertical level keeps the atoms of its first charge, and has no attraction between electron and hole. Each method's edges are its own highest filled and lowest empty levels of the same cell with nothing added. They can be tail states, and they and the film's own traps can lie on the miscoordinated atoms that a fast quench leaves. U is the level at which a charge gains an electron less that at which it loses one. It is given only at sites where every carrier is on or beside the defect, and the spin on the Se changes in both steps with no bond between anions made or broken, so its mean needn't be the difference of the mean levels. A carrier counts as spread if under about half of it lies in a sphere of 15 atoms' volume. So small a cell can't hold a shallow, hydrogen-like state. A state with no unpaired electron is spin-restricted. Each method has its own state of each charge, which is the lowest that it found, except that one with a spread carrier has to be 0.7 eV lower to count, and one with a carrier trapped elsewhere 0.5 eV. Charges that weren't tried can be lower, as the film itself can trap further carriers. A bond is any contact within 0.45 Å of the covalent radii's sum that no third atom bridges at over 80°. Formation energies have the Fermi level at the method's own valence edge, and exchange atoms with trigonal Se and Si. They leave out what the glass itself gained, where undoing the defect shows a gain. If the Se held all the change, its formal valence would be the charge plus 4. An atom's spin or share is that in its Voronoi cell.", "charges_tried": ["+2", "+1", "0", "−1"], "site": "4 of 6", "place_angstrom": [5.34, 6.65, 0.23], "bonds_of_the_Si_that_was_there_in_r2scan": "N at 1.73, N at 1.76, N at 1.77, N at 1.81 Å", "the_host_cells_atoms_by_number_of_bonds_in_r2scan": {"N": {"2": 3, "3": 56, "4": 5}, "Si": {"4": 46, "5": 2}}, "structure_before_relaxing_made_from_the_r2scan_host": {"lattice_angstrom": [[10.895, -0.11, -0.23], [-0.111, 10.593, 0.037], [-0.231, 0.037, 10.568]], "positions_angstrom": {"N1": [8.18, 4.23, 0.93], "N2": [6.52, 0.1, 9.46], "N3": [7.82, 9.2, 4.79], "N4": [3.16, 2.53, 0.58], "N5": [0.16, 4.86, 8.09], "N6": [5.73, 0.32, 6.84], "N7": [5.23, 3.56, 2.25], "N8": [5.9, 0.13, 4.06], "N9": [1.57, 10.33, 7.78], "N10": [7.11, 6.58, 0.59], "N11": [5.29, 4.15, 7.15], "N12": [2.09, 9.65, 10.44], "N13": [7.27, 9.54, 2.02], "N14": [4.32, 7.58, 6.56], "N15": [3.23, 3.65, 5.17], "N16": [2.48, 4.24, 2.72], "N17": [7.47, 2.34, 8.16], "N18": [1.25, 0.19, 2.22], "N19": [9.86, 2.35, 6.88], "N20": [9.54, 6.27, 9.98], "N21": [8.59, 1.46, 0.4], "N22": [4.88, 6.47, 9.06], "N23": [1.02, 7.09, 6.51], "N24": [9.58, 3.28, 4.01], "N25": [4.81, 5.26, 4.49], "N26": [6.9, 1.74, 2.34], "N27": [1.92, 1.7, 6.45], "N28": [6.91, 8.38, 7.76], "N29": [8.71, 10.39, 7.96], "N30": [4.51, 9.2, 8.72], "N31": [4.66, 8.19, 0.63], "N32": [4.71, 6.1, 1.79], "N33": [8.92, 7.16, 2.11], "N34": [7.29, 5.13, 8.63], "N35": [2.18, 9.92, 4.8], "N36": [9.76, 3.53, 9.56], "N37": [10.87, 2.75, 1.55], "N38": [7.17, 5.26, 3.31], "N39": [8.37, 8.78, 10.25], "N40": [5.85, 2.62, 10.38], "N41": [7.79, 4.11, 5.99], "N42": [1.22, 1.8, 4.05], "N43": [1.27, 2.48, 8.97], "N44": [5.33, 8.03, 3.6], "N45": [9.33, 7.93, 6.5], "N46": [3.6, 4.05, 9.38], "N47": [-0.28, 8.82, 8.97], "N48": [2.66, 8.55, 2.48], "N49": [1.31, 4.8, 0.21], "N50": [10.42, 10.21, 5.78], "N51": [2.99, 6.85, 4.39], "N52": [9.47, 0.51, 3.03], "N53": [5.72, 2.46, 4.88], "N54": [2.82, 5.52, 7.28], "N55": [0.02, 5.5, 2.73], "N56": [2.38, 7.81, 8.79], "N57": [3.78, 1.49, 3.0], "N58": [8.13, 1.24, 5.53], "N59": [3.88, 1.31, 8.79], "N60": [9.49, 5.95, 4.81], "N61": [0.95, 4.51, 5.32], "N62": [0.29, 7.95, 4.06], "N63": [0.25, 8.2, 1.18], "N64": [6.75, 6.78, 5.57], "Si65": [7.53, 9.54, 8.91], "Si66": [2.08, 3.61, 10.06], "Si67": [6.29, 0.96, 5.51], "Si68": [5.5, 5.11, 2.94], "Si69": [5.27, 7.87, 7.98], "Si70": [10.62, 7.15, 2.35], "Si71": [8.03, 5.71, 1.96], "Si72": [4.94, 7.01, 5.02], "Si73": [1.35, 0.1, 6.06], "Si74": [7.65, 8.09, 6.18], "Si75": [7.79, 5.53, 4.99], "Si76": [4.2, 5.05, 8.19], "Si77": [5.13, 0.16, 8.33], "Si78": [10.46, 7.28, 5.35], "Si79": [6.63, 3.06, 1.33], "Si80": [-0.21, 3.17, 8.38], "Si81": [4.85, 3.74, 5.55], "Si82": [8.1, 0.59, 1.91], "Si83": [1.75, 2.88, 5.28], "Si84": [2.38, 0.58, 3.5], "Si85": [2.02, 8.28, 4.08], "Si86": [7.11, 1.65, 9.69], "Si87": [3.44, 8.7, 9.91], "Si88": [10.62, 5.05, 9.49], "Si89": [6.99, 3.97, 7.55], "Si90": [8.9, 2.9, 5.45], "Si91": [9.89, 9.35, 7.28], "Si92": [9.53, 2.9, 0.5], "Si93": [7.93, 5.56, 10.0], "Si94": [7.91, 8.21, 1.15], "Si95": [9.12, -0.08, 4.68], "Si96": [0.98, 4.37, 1.87], "Si97": [1.35, 9.15, 8.96], "Si98": [4.19, 7.75, 2.26], "Si99": [2.68, 7.22, 7.19], "Si100": [3.54, 2.98, 2.14], "Si101": [11.0, 1.32, 2.58], "Si102": [2.93, 5.1, 4.26], "Si103": [5.48, 1.63, 3.37], "Si104": [6.51, 9.3, 3.63], "Si105": [1.56, 9.36, 1.39], "Si106": [1.18, 5.39, 6.84], "Si107": [2.27, 1.35, 8.1], "Si108": [10.42, 4.69, 4.07], "Si109": [8.53, 1.32, 7.27], "Si110": [9.9, 7.98, 10.1], "Si111": [4.21, 2.55, 9.93], "Se112": [5.34, 6.65, 0.23]}}, "gap_in_hse06_ev": 4.14, "gap_in_r2scan_ev": 3.26, "levels": [{"charges": "+2/+1", "above_valence_edge_in_hse06_ev": 1.39, "below_conduction_edge_in_hse06_ev": 2.75, "above_valence_edge_in_r2scan_ev": 0.48, "notes_on_hse06": ["Here the spin changes on the atoms beside the Se, and hardly on the Se itself."]}, {"charges": "+1/0", "above_valence_edge_in_hse06_ev": 0.63, "below_conduction_edge_in_hse06_ev": 3.51, "above_valence_edge_in_r2scan_ev": 0.1, "notes_on_hse06": ["Here the spin changes on the atoms beside the Se, and hardly on the Se itself."]}, {"charges": "0/−1", "above_valence_edge_in_hse06_ev": 1.88, "below_conduction_edge_in_hse06_ev": 2.25, "above_valence_edge_in_r2scan_ev": 1.23}, {"charges": "+2/0", "above_valence_edge_in_hse06_ev": 1.01, "below_conduction_edge_in_hse06_ev": 3.13, "above_valence_edge_in_r2scan_ev": 0.29}], "vertical_levels": [{"from_charge": "+2", "to_charge": "+1", "above_valence_edge_in_hse06_ev": 3.46, "below_conduction_edge_in_hse06_ev": 0.67}, {"from_charge": "+1", "to_charge": "0", "above_valence_edge_in_hse06_ev": 1.79, "below_conduction_edge_in_hse06_ev": 2.35}, {"from_charge": "0", "to_charge": "−1", "above_valence_edge_in_hse06_ev": 3.95, "below_conduction_edge_in_hse06_ev": 0.19}, {"from_charge": "−1", "to_charge": "0", "above_valence_edge_in_hse06_ev": 0.39, "below_conduction_edge_in_hse06_ev": 3.75}], "states_in_hse06": [{"charge": "+2", "unpaired_electrons": 0, "lowest_of_the_charges_tried_at_fermi_levels": "below 1.01 eV", "formation_energy_in_r2scan_ev": 4.65, "correction_included_in_hse06_ev": 0.87, "bonds_of_the_added_Se": "N at 1.75, N at 1.77, N at 1.83 Å", "new_bonds_between_anions": ["N22–N34 at 1.50 Å"], "other_minima": [{"uncorrected_energy_over_this_in_hse06_ev": 1.27, "unpaired_electrons": 2, "carriers": "some trapped elsewhere in the film"}], "unpaired_electrons_tried_in_either_method": [0, 2], "starts": {"HSE06": 2, "r²SCAN": 14}, "largest_force_ev_per_angstrom": 0.034, "relaxed_positions_of_atoms_that_moved_over_0.15_angstrom": {"N10": [6.93, 6.8, 0.42], "N11": [5.25, 3.85, 7.13], "N15": [3.25, 3.68, 5.01], "N20": [9.38, 6.26, 9.91], "N22": [5.52, 6.08, 8.48], "N23": [1.16, 7.09, 6.39], "N25": [4.94, 5.29, 4.61], "N28": [7.06, 8.43, 7.74], "N30": [4.71, 8.97, 8.88], "N31": [4.27, 7.74, 0.74], "N32": [4.87, 6.09, 2.2], "N34": [6.75, 5.27, 8.74], "N38": [7.42, 5.15, 3.44], "N41": [7.84, 4.14, 6.15], "N45": [9.48, 8.01, 6.5], "N48": [2.72, 8.82, 2.54], "N51": [2.93, 6.87, 3.99], "N54": [2.92, 5.52, 7.17], "N55": [-0.29, 5.42, 2.71], "N60": [9.6, 5.95, 4.92], "N64": [6.94, 6.8, 5.66], "Si68": [5.76, 5.01, 3.13], "Si69": [5.48, 7.78, 7.89], "Si71": [8.67, 5.36, 2.29], "Si72": [5.28, 7.02, 5.13], "Si74": [7.82, 8.17, 6.19], "Si75": [7.92, 5.51, 5.11], "Si76": [4.24, 4.89, 8.02], "Si87": [3.45, 8.54, 9.91], "Si91": [10.02, 9.45, 7.31], "Si93": [7.72, 5.69, 10.12], "Si98": [4.03, 7.63, 2.6], "Si99": [2.8, 7.24, 7.1], "Si102": [3.07, 5.14, 4.1], "Si108": [10.45, 4.63, 4.23], "Se112": [5.19, 6.25, 0.48]}}, {"charge": "+1", "unpaired_electrons": 1, "carriers": "on or beside the defect", "formation_energy_in_r2scan_ev": 5.13, "correction_included_in_hse06_ev": 0.27, "bonds_of_the_added_Se": "N at 1.76, N at 1.77, N at 2.00 Å", "atoms_with_most_spin": [{"atom": "N22", "spin": 0.53, "from_the_added_atom_angstrom": 2.4, "bonds": "Si at 1.73, Si at 1.75 Å"}, {"atom": "N34", "spin": 0.34, "from_the_added_atom_angstrom": 3.3, "bonds": "Si at 1.61, Si at 1.68 Å"}], "other_minima": [{"uncorrected_energy_over_this_in_hse06_ev": 0.77, "unpaired_electrons": 1}], "unpaired_electrons_tried_in_either_method": [1], "starts": {"HSE06": 3, "r²SCAN": 24}, "largest_force_ev_per_angstrom": 0.041, "relaxed_positions_of_atoms_that_moved_over_0.15_angstrom": {"N11": [5.28, 3.97, 7.15], "N14": [4.34, 7.71, 6.42], "N22": [5.08, 6.39, 8.66], "N25": [4.85, 5.29, 4.67], "N30": [4.61, 9.11, 8.82], "N31": [4.34, 7.71, 0.68], "N32": [4.74, 6.03, 2.18], "N34": [7.05, 5.12, 8.74], "N48": [2.69, 8.77, 2.52], "N51": [2.89, 6.85, 4.02], "N54": [2.9, 5.53, 7.1], "N61": [1.07, 4.55, 5.22], "N64": [6.89, 6.78, 5.64], "Si68": [5.58, 4.98, 3.17], "Si72": [5.22, 7.01, 5.1], "Si76": [4.22, 4.99, 8.04], "Si87": [3.45, 8.52, 9.87], "Si98": [3.99, 7.57, 2.61], "Si99": [2.76, 7.24, 7.06], "Se112": [5.13, 6.15, 0.46]}}, {"charge": "0", "unpaired_electrons": 0, "carriers": "on or beside the defect", "lowest_of_the_charges_tried_at_fermi_levels": "above 1.01 eV and below 1.88 eV", "formation_energy_in_r2scan_ev": 5.23, "bonds_of_the_added_Se": "N at 1.77, N at 1.84, N at 2.02, N at 2.16 Å", "other_minima": [{"uncorrected_energy_over_this_in_hse06_ev": 0.2, "unpaired_electrons": 0}, {"uncorrected_energy_over_this_in_hse06_ev": 0.98, "unpaired_electrons": 2, "carriers": "some trapped elsewhere in the film"}], "unpaired_electrons_tried_in_either_method": [0, 2], "starts": {"HSE06": 3, "r²SCAN": 24}, "largest_force_ev_per_angstrom": 0.044, "relaxed_positions_of_atoms_that_moved_over_0.15_angstrom": {"N14": [4.33, 7.69, 6.43], "N22": [4.86, 6.5, 8.79], "N25": [4.84, 5.29, 4.65], "N31": [4.33, 7.69, 0.65], "N32": [4.75, 6.03, 2.15], "N48": [2.69, 8.75, 2.51], "N51": [2.89, 6.84, 4.02], "N54": [2.87, 5.52, 7.1], "Si68": [5.57, 4.99, 3.15], "Si72": [5.21, 7.01, 5.09], "Si87": [3.42, 8.48, 9.84], "Si98": [4.0, 7.55, 2.57], "Se112": [5.13, 6.14, 0.35]}}, {"charge": "−1", "unpaired_electrons": 1, "carriers": "on or beside the defect", "lowest_of_the_charges_tried_at_fermi_levels": "above 1.88 eV", "formation_energy_in_r2scan_ev": 6.45, "correction_included_in_hse06_ev": 0.06, "bonds_of_the_added_Se": "N at 1.82, N at 1.85 Å", "atoms_with_most_spin": [{"atom": "Se112", "spin": 0.54}, {"atom": "N22", "spin": 0.14, "from_the_added_atom_angstrom": 1.9, "bonds": "Si at 1.78, Si at 1.78, Se at 1.85 Å"}, {"atom": "N31", "spin": 0.1, "from_the_added_atom_angstrom": 1.8, "bonds": "Si at 1.72, Si at 1.78, Se at 1.82 Å"}], "unpaired_electrons_tried_in_either_method": [1], "starts": {"HSE06": 1, "r²SCAN": 16}, "largest_force_ev_per_angstrom": 0.024, "relaxed_positions_of_atoms_that_moved_over_0.15_angstrom": {"N15": [3.23, 3.77, 4.96], "N22": [4.81, 6.39, 8.85], "N25": [4.99, 5.28, 4.65], "N30": [4.6, 9.13, 8.85], "N31": [4.44, 7.74, 0.63], "N32": [4.23, 5.97, 2.39], "N46": [3.53, 3.99, 9.25], "N61": [0.79, 4.37, 5.44], "Si76": [4.14, 4.97, 8.03], "Si98": [4.14, 7.67, 2.39], "Si102": [3.21, 5.25, 3.92], "Se112": [4.68, 6.03, 0.07]}}]}